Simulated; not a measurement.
{"material": "amorphous Si₆₀B₄₀ oxide", "family": "silicate glasses and oxynitrides", "design": {"base": "Si", "second": "B", "second_percent": 40, "third": null, "third_percent": 0, "fourth": null, "fourth_percent": 0, "nitrogen": 0}, "nominal_atomic_percent": {"B": 14.29, "O": 64.29, "Si": 21.43}, "method": "One cell of this glass, which learned potentials quenched from the melt and DFT then relaxed. One cell's values scatter about the glass's. Springs kept the hot anions from pairing. So fast a quench leaves more disorder than a real glass has, and the composition may really crystallise or unmix. VASP then calculated the cells in r²SCAN+rVV10 at one k-point, without spin. A cell counts as relaxed if no force is over 0.15 eV/Å. A learned potential proposes how the ions follow a strain or a field, and directions in which it slides are pinned. That can leave one cell's modulus a fifth too high. The moduli are Voigt's averages, an upper bound. Neighbours are counted within 1.32 times the cation's usual distance to its three nearest anions, and their means are over the cations. The mean bond length averages each kind of bond's median. The formation energy is from the elements' crystals and molecules, whose runs had their own cutoff and k-meshes, with no correction. The electrons' responses are plain r²SCAN's. The spectrum is of independent electrons on a finer mesh, with the empty bands raised by HSE06's shift. Tauc's line is fitted where α is 30,000 to 200,000 per cm, and no gap is given where it ends well below the cells' lowest transitions. The index is at 633 nm, from ε∞ in a finite field, with that spectrum's dispersion.", "check_against_measurements": {"summary": "Against measurements on dense films and bulk glasses of oxides and oxynitrides, this method's mean error, and its root-mean-square error in a change, were: density 1% low and 5% (45 cases); Young's modulus 18% low and 21% (29 cases); index 1% high and 3% (34 cases); dielectric constant κ 3% low and 37% (76 cases); Tauc gap 13% low and 23% (31 cases, and 1 with no value). Over amorphous materials of all sorts, they were 1% high and 2% for 50 bond lengths, and 1% high and 13% for 53 coordination numbers. No formation energy or thermal conductivity was compared.", "properties": {"density": {"bar": "met", "least_change_taken_as_resolved": "12%"}, "Young's modulus": {"bar": "missed, with an error in a change of 21% (23% among films), against a bar of 11% and 64% for predicting no change", "least_change_taken_as_resolved": "26%"}, "refractive index": {"bar": "missed, with an error in a change of 4.1% among films, against a bar of 3.5% and 19% for predicting no change", "least_change_taken_as_resolved": "7%"}, "dielectric constant κ": {"bar": "missed, with an error in a change of 37% (45% among films), against a bar of 15% and 90% for predicting no change", "least_change_taken_as_resolved": "45%"}, "Tauc gap": {"bar": "missed, with an error in a change of 23%, against a bar of 9% and 39% for predicting no change", "least_change_taken_as_resolved": "26%"}, "mean bond length": {"bar": "missed, with an error in a change of 2.7% among films, against a bar of 2% and 22% for predicting no change", "least_change_taken_as_resolved": "4%"}, "mean coordination number": {"bar": "missed, with an error in a change of 13% (15% among films), against a bar of 10% and 69% for predicting no change", "least_change_taken_as_resolved": "17%"}}}, "atoms_in_the_cell": {"B": 14, "O": 63, "Si": 21}, "density_g_per_cm3": 2.048, "youngs_modulus_gpa": 43.511, "mean_coordination": 3.6, "mean_bond_length_angstrom": 1.537, "formation_energy_ev_per_atom": -2.802, "static_dielectric_constant": 3.525, "refractive_index": 1.452, "tauc_gap_ev": 8.392, "bulk_modulus_gpa": 34.238, "shear_modulus_gpa": 16.888, "electronic_dielectric_constant": 2.089, "hse06_gap_between_levels_at_gamma_ev": 7.402, "failures": [], "structure_from_the_learned_potential": {"cubic_cell_side_angstrom": 11.226, "positions_angstrom": {"B": [[8.601, 10.948, 10.809], [2.312, 5.564, 10.384], [0.301, 10.779, 8.7], [7.215, 10.816, 8.834], [6.266, 5.877, 8.264], [4.397, 1.044, 6.34], [10.5, 8.628, 7.87], [9.113, 3.759, 1.317], [8.479, 0.159, 6.667], [0.65, 3.402, 4.952], [5.68, 6.092, 5.954], [7.88, 8.57, 10.767], [4.043, 8.919, 2.971], [8.795, 8.592, 2.893]], "O": [[2.85, 4.66, 7.18], [5.327, 5.929, 9.244], [3.682, 11.222, 6.857], [0.175, 11.063, 10.032], [10.154, 0.8, 3.024], [8.115, 0.043, 5.357], [4.84, 3.52, 8.382], [11.215, 10.276, 1.32], [1.349, 5.166, 0.023], [6.164, 9.571, 4.87], [9.124, 0.446, 0.602], [1.54, 4.431, 4.968], [7.243, 4.93, 8.394], [0.949, 8.14, 3.915], [6.487, 0.616, 3.391], [10.485, 7.808, 8.95], [10.395, 8.125, 6.598], [9.916, 7.883, 2.611], [5.601, 3.79, 10.901], [0.183, 2.971, 3.742], [5.871, 3.186, 2.338], [10.308, 4.261, 0.925], [6.56, 1.535, 0.826], [7.905, 0.296, 9.795], [8.761, 9.901, 2.523], [10.665, 9.957, 8.031], [2.693, 9.073, 8.327], [3.516, 8.549, 4.165], [5.629, 0.79, 5.823], [8.207, 7.348, 10.258], [1.7, 9.081, 10.806], [8.817, 9.566, 10.769], [1.886, 9.521, 5.951], [10.509, 6.758, 0.11], [3.273, 4.635, 10.194], [5.138, 4.806, 5.962], [9.0, 3.061, 2.473], [9.003, 5.888, 6.769], [10.456, 6.315, 4.654], [9.212, 3.382, 7.532], [9.557, 0.932, 7.01], [6.056, 10.142, 9.118], [9.638, 5.34, 9.286], [9.155, 2.505, 4.951], [0.475, 6.042, 2.334], [7.762, 7.955, 3.505], [2.403, 6.859, 5.736], [4.748, 10.744, 0.109], [4.254, 8.455, 10.262], [6.63, 8.799, 0.032], [5.304, 8.461, 2.709], [7.976, 3.938, 0.584], [1.363, 0.047, 7.991], [6.142, 6.635, 7.127], [3.934, 2.342, 6.301], [0.18, 2.843, 6.14], [5.788, 6.837, 4.813], [2.307, 6.781, 9.74], [2.215, 0.231, 0.552], [0.397, 5.766, 6.952], [7.67, 10.74, 7.561], [3.355, 9.742, 2.141], [4.218, 1.031, 2.142]], "Si": [[4.783, 4.462, 9.708], [9.717, 6.812, 9.952], [1.813, 5.432, 6.227], [6.576, 11.136, 4.854], [5.764, 1.529, 2.276], [9.851, 2.413, 6.415], [9.933, 2.31, 3.539], [2.159, 8.27, 4.967], [5.412, 9.544, 10.498], [11.076, 7.094, 3.377], [0.046, 5.548, 0.857], [4.222, 3.819, 6.911], [6.247, 8.182, 4.024], [1.009, 10.467, 0.076], [8.793, 4.853, 7.996], [10.37, 6.534, 6.244], [6.55, 3.188, 0.806], [9.838, 10.942, 1.876], [2.434, 10.288, 7.268], [3.629, 11.059, 1.229], [2.722, 8.34, 9.778]]}}, "structure_relaxed_by_dft": {"cubic_cell_side_angstrom": 11.235, "positions_angstrom": {"B": [[8.613, 10.952, 10.828], [2.306, 5.582, 10.373], [0.281, 10.787, 8.702], [7.227, 10.815, 8.844], [6.287, 5.887, 8.278], [4.392, 1.053, 6.339], [10.495, 8.634, 7.867], [9.124, 3.764, 1.32], [8.486, 0.163, 6.668], [0.656, 3.413, 4.961], [5.691, 6.102, 5.964], [7.874, 8.567, 10.784], [4.045, 8.927, 2.973], [8.806, 8.599, 2.908]], "O": [[2.861, 4.682, 7.197], [5.356, 5.942, 9.271], [3.668, 0.015, 6.864], [0.157, 11.051, 10.04], [10.181, 0.796, 3.038], [8.112, 0.057, 5.357], [4.849, 3.541, 8.399], [11.222, 10.269, 1.326], [1.332, 5.186, 11.228], [6.172, 9.578, 4.87], [9.139, 0.442, 0.614], [1.55, 4.443, 4.984], [7.258, 4.932, 8.393], [0.958, 8.142, 3.925], [6.487, 0.595, 3.376], [10.488, 7.813, 8.949], [10.386, 8.124, 6.595], [9.93, 7.892, 2.634], [5.601, 3.796, 10.922], [0.18, 2.987, 3.755], [5.885, 3.17, 2.343], [10.312, 4.286, 0.929], [6.564, 1.528, 0.806], [7.929, 0.283, 9.801], [8.774, 9.912, 2.542], [10.652, 9.965, 8.029], [2.695, 9.102, 8.336], [3.522, 8.59, 4.181], [5.614, 0.792, 5.8], [8.207, 7.355, 10.247], [1.688, 9.074, 10.805], [8.807, 9.568, 10.806], [1.876, 9.534, 5.964], [10.509, 6.778, 0.109], [3.285, 4.668, 10.21], [5.142, 4.818, 5.977], [9.022, 3.052, 2.471], [9.024, 5.867, 6.766], [10.483, 6.308, 4.654], [9.225, 3.371, 7.55], [9.577, 0.926, 7.01], [6.077, 10.126, 9.137], [9.654, 5.347, 9.292], [9.172, 2.514, 4.963], [0.488, 6.06, 2.322], [7.765, 7.96, 3.507], [2.413, 6.877, 5.745], [4.741, 10.739, 0.095], [4.246, 8.447, 10.27], [6.621, 8.786, 0.041], [5.304, 8.459, 2.714], [7.981, 3.931, 0.587], [1.344, 0.048, 7.992], [6.151, 6.643, 7.14], [3.939, 2.358, 6.318], [0.188, 2.85, 6.153], [5.794, 6.847, 4.821], [2.293, 6.791, 9.709], [2.206, 0.21, 0.54], [0.408, 5.784, 6.962], [7.665, 10.761, 7.56], [3.355, 9.737, 2.128], [4.226, 1.015, 2.127]], "Si": [[4.793, 4.478, 9.729], [9.722, 6.823, 9.955], [1.826, 5.449, 6.238], [6.576, 11.145, 4.848], [5.77, 1.514, 2.264], [9.871, 2.413, 6.428], [9.946, 2.309, 3.546], [2.168, 8.29, 4.977], [5.41, 9.53, 10.507], [11.097, 7.097, 3.378], [0.045, 5.565, 0.849], [4.228, 3.833, 6.926], [6.252, 8.185, 4.027], [0.996, 10.458, 0.071], [8.81, 4.845, 8.007], [10.384, 6.533, 6.244], [6.556, 3.186, 0.808], [9.853, 10.947, 1.89], [2.429, 10.31, 7.273], [3.623, 11.054, 1.218], [2.716, 8.344, 9.773]]}}, "run_times": ["melt and quench on the learned potential PET-MAD-S 1.6 (with VASP's single points, to correct its pressure), 4 runs (98 atoms): 6,847 to 7,522 s each on 4 vCPUs (AMD EPYC).", "r²SCAN+rVV10 relaxation in VASP, 6 runs (98 atoms): 209 to 613 s each on 16 vCPUs (AMD EPYC, Intel Xeon).", "r²SCAN response to a field in VASP, 4 runs (98 atoms): 693 to 1,427 s each on 16 vCPUs (AMD EPYC, Intel Xeon).", "r²SCAN response to a field in VASP (again, by damped steps, as the Born charges had missed their sum rule), 3 runs (98 atoms): 842 to 2,381 s each on 16 vCPUs (AMD EPYC, Intel Xeon).", "r²SCAN+rVV10 force constants in VASP, 4 runs (98 atoms): 321 to 613 s each on 16 vCPUs (AMD EPYC, Intel Xeon).", "r²SCAN+rVV10 elastic constants in VASP, 5 runs (98 atoms): 634 to 818 s each on 16 vCPUs (AMD EPYC, Intel Xeon).", "HSE06 levels in VASP, 4 runs (98 atoms): 84 to 139 s each on 16 vCPUs (AMD EPYC, Intel Xeon).", "r²SCAN optical spectrum in VASP, 4 runs (98 atoms): 345 to 587 s each on 16 vCPUs (AMD EPYC, Intel Xeon).", "melt and quench on the learned potential PET-MAD-S 1.6, 2 runs (98 atoms): 8,345 to 8,552 s each on 4 vCPUs (AMD EPYC).", "r²SCAN+rVV10 elastic constants in VASP, with no result: 1,055 s on 16 vCPUs (AMD EPYC)."]}